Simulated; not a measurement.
{"formula": "La2Rh4Sn3Bi", "space_group": "P-4m2", "property": "Bader charges", "method": {"name": "r²SCAN, with Bader's analysis of the density", "program": "our DFT code", "known_error": "In our tests on over 100 crystals, our DFT code's and VASP's mean charges of an element differed by 0.01 e in the median, and by about 0.3 e at most, in perchlorates, where our DFT code's match a calculation with all the electrons."}, "notes": ["Sites are numbered by element in the order of the structure's list, and are given only where an element's atoms differ by 0.05 e or more.", "A Bader charge is not an oxidation state: in a salt it's usually smaller, and in an alloy it also counts how the atoms share the space.", "Our own script averages the atoms' charges, and gives any maximum of the density on a bond between two like atoms of a non-metal or metalloid to those atoms.", "Electrons between the atoms, as in an electride, count as an atom's unless the density has a maximum there.", "The values leave out spin–orbit coupling."], "structure": {"cell": {"a": 4.575, "c": 10.652}, "sites": [["La", "2g", 0, 0.5, 0.2455], ["Rh", "1a", 0, 0, 0], ["Rh", "1b", 0.5, 0.5, 0], ["Rh", "2g", 0, 0.5, 0.6324], ["Sn", "1c", 0.5, 0.5, 0.5], ["Sn", "2g", 0, 0.5, 0.8752], ["Bi", "1d", 0, 0, 0.5]], "relaxed_in": "r²SCAN", "starting_structure": "a calculated one from the Alexandria database"}, "values": {"mean_charges_e": {"La": 1.61, "Rh": -0.96, "Sn": 0.2, "Bi": 0.04}, "charges_of_unlike_sites_e": {"Rh1": -0.84, "Rh2": -0.84, "Rh3": -1.09}, "mean_basin_volumes_Å3": {"La": 22.9, "Rh": 22.4, "Sn": 21.2, "Bi": 23.7}}, "ground_state": {"method": "r²SCAN", "program": "our DFT code", "energy_above_hull_meV_per_atom": 70, "magnetic_order": "none"}, "run_times": {"this_property": ["Our DFT code, r²SCAN single point with Bader charges (10 atoms, 512 k-points): 50 s on 4 vCPUs (AMD EPYC)."]}}